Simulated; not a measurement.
{"formula": "Zr", "space_group": "P6_3/mmc", "property": "relaxed structure and ground state", "method": {"name": "PBE", "program": "dft", "in_general": "The crystal is relaxed with density functional theory in a plane-wave PAW code, using PBE, a GGA functional, with spin. DFT starts from a learned potential's guess (PET-MAD or PET-OMat) where that lies near the starting structure, and from the starting structure too where the guess goes far. A few collinear magnetic orders are tried wherever a moment survives, and the relaxation keeps the starting symmetry unless such an order lowers it. All this is at 0 K, for perfectly ordered crystals, without zero-point energy, spin–orbit coupling, a Hubbard U or long-range dispersion forces."}, "values": {"volume_Å3_per_atom": 23.39, "density_g_per_cm3": 6.48, "formation_energy_eV_per_atom": 0.0, "band_gap_eV": 0.0, "magnetic_order": "none"}, "structure": {"cell": {"a": 3.232, "c": 5.172}, "sites": [["Zr", "2c", "1/3", "2/3", 0.25]], "relaxed_in": "PBE", "starting_structure": "a measured one from the Crystallography Open Database", "before_relaxation": {"space_group": "P6_3/mmc", "cell": {"a": 3.232, "c": 5.147}, "sites": [["Zr", "2c", "1/3", "2/3", 0.25]]}}, "measured": ["Measured at an unlisted temperature: a = 3.232 Å and c = 5.147 Å (Wyckoff, Crystal Structures, volume 1, 1963; COD 9008523). The relaxed volume is 0.5% larger."], "notes_on_the_results": {"notes": ["Relaxed Zr: space group P6_3/mmc, 2 atoms in the primitive cell, 23.39 Å³ per atom, 6.48 g/cm³", "Neighbours: Zr has 12 Zr (6 at 3.19 and 6 at 3.23 Å) [anticuboctahedron].", "Formation energy: 0.000 eV per atom, from hcp Zr (space group P6_3/mmc).", "Magnetism: no moments. No lower state came from starting with parallel or opposed spins.", "Band gap (PBE): none, so it is a metal. The density of states at the Fermi level, averaged over about 0.1 eV, is 0.97 per eV per atom."]}, "run_times": {"this_calculation": ["PBE single point, 7 runs: from 1 s (2 atoms, 245 k-points, spin-polarised) to 8 s (4 atoms, 784 k-points, spin-polarised, light settings) on 4 vCPUs (AMD EPYC), summing to 27 s.", "PBE relaxation, 2 runs (2 atoms): 8 s (2,250 k-points, 5 steps) and 9 s (5,733 k-points, 4 steps) on 4 vCPUs (AMD EPYC).", "PBE single point with band energies (2 atoms, 1,152 k-points, bands at 326 k-points): 4 s on 4 vCPUs (AMD EPYC).", "Together these used 3.2 vCPU-minutes."]}}